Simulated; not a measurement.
{"formula": "Cs2KTlF6", "space_group": "Fm-3m", "property": "Bader charges", "method": {"name": "r²SCAN, with Bader's analysis of the density", "program": "our DFT code", "known_error": "In our tests on over 100 crystals, our DFT code's and VASP's mean charges of an element differed by 0.01 e in the median, and by about 0.3 e at most, in perchlorates, where our DFT code's match a calculation with all the electrons."}, "notes": ["A Bader charge is not an oxidation state: in a salt it's usually smaller, and in an alloy it also counts how the atoms share the space.", "Our own script averages the atoms' charges, and gives any maximum of the density on a bond between two like atoms of a non-metal or metalloid to those atoms.", "The values leave out spin–orbit coupling.", "The remaining notes are on the crystal's structure and ground state.", "The gap of a halide in r²SCAN is typically 25 to 35% too narrow, by our tests."], "structure": {"cell": {"a": 9.394}, "sites": [["Cs", "8c", 0.25, 0.25, 0.25], ["K", "4a", 0, 0, 0], ["Tl", "4b", 0.5, 0.5, 0.5], ["F", "24e", 0.2693, 0, 0]], "relaxed_in": "r²SCAN", "starting_structure": "a calculated one from the Materials Project"}, "values": {"mean_charges_e": {"Cs": 0.93, "K": 0.89, "Tl": 1.9, "F": -0.77}, "mean_basin_volumes_Å3": {"Cs": 36.5, "K": 17.8, "Tl": 14.6, "F": 17.0}}, "ground_state": {"method": "r²SCAN", "program": "our DFT code", "energy_above_hull_meV_per_atom": 0, "magnetic_order": "none"}, "run_times": {"this_property": ["Our DFT code, r²SCAN single point with Bader charges (10 atoms, 6×6×6 k-mesh): 8 s on 4 vCPUs (Intel Xeon)."]}}